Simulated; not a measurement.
{"formula": "La3S4", "space_group": "I-43d", "property": "the elastic constants, and the bulk, shear and Young's moduli", "method": {"name": "small strains, starting from the crystal as relaxed in vdW-DF3-opt2", "program": "VASP 6.6.1", "run_in": "vdW-DF3-opt2", "as_run": ["VASP strained the relaxed crystal, in vdW-DF3-opt2."], "in_general": "The cell is strained slightly along each independent direction, its atoms are relaxed, and the elastic constants are read from the stresses, in the ground state's own method and magnetic order. The moduli are Hill's means for a dense polycrystal at 0 K. They say how a perfect crystal gives at first, and nothing of when it yields or breaks. Our DFT code, VASP or ABINIT gives the forces and stresses, and our own scripts fit the constants to them. Outside our DFT code they also relax the atoms, and they correct VASP's stress for its cutoff."}, "notes": ["VASP strained the relaxed crystal, in vdW-DF3-opt2."], "values": {"bulk_modulus_in_GPa": 83, "shear_modulus_in_GPa": 36, "Young's_modulus_in_GPa": 94}, "structure": {"cell": {"a": 8.673}, "sites": [["La", "12a", 0.375, 0, 0.25], ["S", "16c", 0.0759, 0.0759, 0.0759]], "relaxed_in": "vdW-DF3-opt2", "starting_structure": "a measured one from the Crystallography Open Database"}, "notes_on_the_results": {"notes": ["Elastic constants in GPa (atoms relaxed under strains of about 2%): C₁₁ = 133, C₁₂ = 58.2, C₄₄ = 34.7.", "A polycrystal, by Hill's mean: bulk modulus 83.1 GPa, shear modulus 35.8 GPa, Young's modulus 93.8 GPa, Poisson's ratio 0.31."]}, "run_times": {"this_calculation": ["The learned potential PET-OMat, finite-difference Hessian to precondition DFT's relaxation, 2 runs (14 atoms): 8 to 9 s each on 4 vCPUs (AMD EPYC).", "VASP, vdW-DF3-opt2 relaxation in a fixed cell for the elastic constants, 2 runs (14 atoms, 8×8×8 k-mesh): 24 min (4 steps) and 27 min (5 steps) on 16 vCPUs (AMD EPYC).", "Together these used 14 vCPU-hours."]}}